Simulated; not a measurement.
{"material": "amorphous Nb₀.₉Sm₀.₁O₁.₇₅N₀.₄₄ on monolayer WSe₂", "family": "amorphous insulators on monolayer channels", "design": {"channel": "WSe2", "host": "Nb", "guest": "Sm", "share": 0.1, "nitrogen": 0.2}, "what": "one periodic stack of amorphous Nb₀.₉Sm₀.₁O₁.₇₅N₀.₄₄ and monolayer WSe₂, with two interfaces", "formula": "Nb34Sm4W12H8N18O68Se24", "method": "A stack is periodic, with one perfect trigonal prismatic sheet of 12 formula units between the two faces of a film of the insulator. The film was melted and quenched alone by the learned potential PET-MAD, with every mass set to 25 u, and four hydrogens on each face, which extra anions balance (two H₂O in an oxide). Restraints kept it within 21 Å, the anions apart, and each hydrogen on an anion near its face. That potential, with D3's dispersion, laid the sheet on the film and set the stack's height. Then r²SCAN+rVV10 relaxed its atoms for up to about eight steps at Γ, and r²SCAN at one other k-point lined up the sheet and the film's middle by the potentials at their atoms. The insulator's edges are medians over 5 cells of the glass alone, which PET-MAD quenched and r²SCAN relaxed. They are from PBE0 with 1/ε∞ of exact exchange, in one snapshot of PET-MAD's zero-point and 300 K vibrations. The sheet is cut from the 2H crystal, as r²SCAN+rVV10 relaxes that. Its edges are the free sheet's in HSE06, each moved as spin–orbit coupling moves r²SCAN's. The code is our DFT code, but for the crystal, the spin–orbit shifts and the glass's ε∞, which are VASP's.", "check_against_measurements": {"summary": "This method failed its check, against 20 barriers for holes by photoemission on MoS₂ and WS₂ of one or more layers. A change of insulator was 1.31 eV off (root mean square), where 0.5 was allowed and predicting no change gives 1.28. The values were 1.0 eV off, and the worst, one each of TiO₂ and ZnO, 2.5 eV. Three changes of channel on silica were 0.95 eV off, against 0.57. Six conduction edges by internal photoemission were from 0.4 eV too low to 1.4 eV too high. These figures are from before hydrogen was tethered to the anions in the melt. The channel's gap, which the barrier for electrons subtracts, is unchecked, as are the density, the permittivity and the bonds.", "properties": {}}, "known_limit": "Where our DFT code holds a lanthanide's 4f shell in the core, it uses pslibrary's PAW files with an added f projector. That projector was set by agreement with VASP, so a repeat in VASP isn't wholly independent.", "caveats": ["The barriers rest on the dipoles of the film's faces, which the potential and the assumed amount of hydrogen set, and the standard errors leave that out. The potential feels no long-range field, and nothing keeps a film unpolarised. So a stack's barriers are for the film's middle, between faces whose own can differ by 2 eV. An insulator that is grown on a sheet may meet it quite differently, and its screening of the sheet's gap isn't included.", "A stack has a gap if r²SCAN gives it over 0.3 eV at its one k-point. The others are averaged in, and the mean is unsound if they are the majority.", "The learned potential treated Sm as Y. DFT has Sm with its 4f shell in the core, so the edges leave out any 4f levels.", "By our own rule, a cell is partly crystallised if its cations' strongest Bragg peak is over half a perfect crystal's. Glassy ones have 0.15 to 0.4 of it, and some lie between.", "The hybrid's gaps of these glasses can miss those of real films by about 2 eV either way. Silica's is 9.9 eV against a measured 8.9 (Afanas'ev and Stesmans, 2000).", "The quick quench leaves defects in some films, such as molecules of water, or silicon with under four anions."], "this_stack": {"electron_barrier_ev": -0.386, "hole_barrier_ev": 2.56, "r2scan_gap_at_one_k_point_ev": 1.373}, "mean_of_all_stacks": {"electron_barrier_ev": -0.535, "hole_barrier_ev": 2.703, "percent_with_a_gap": 93.75}, "partly_crystallised": false, "strongest_bragg_peak_of_the_cations": 0.214, "closest_pair_across_without_hydrogen": {"atoms": "Se–O", "angstrom": 3.04}, "hydrogens_on_no_anion": 0, "oxygens_with_two_or_more_hydrogens": 1, "quench_ps": 14.7, "structure_from_learned_potential": {"lattice_angstrom": [[11.424, 0.0, 0.0], [-5.712, 9.894, 0.0], [0.0, 0.0, 26.008]], "sites_fractional": [["W", 0.1757, 0.6868, 0.0605], ["Se", 0.8428, 0.3524, 0.9965], ["Se", 0.842, 0.3527, 0.1247], ["W", 0.3426, 0.0191, 0.0605], ["Se", 0.009, 0.6851, 0.996], ["Se", 0.0096, 0.6858, 0.1246], ["W", 0.1755, 0.1856, 0.061], ["Se", 0.8422, 0.852, 0.9978], ["Se", 0.8444, 0.8535, 0.1216], ["W", 0.3434, 0.5198, 0.0612], ["Se", 0.0096, 0.1865, 0.997], ["Se", 0.0088, 0.1861, 0.125], ["W", 0.5094, 0.8532, 0.0603], ["Se", 0.1762, 0.5194, 0.9978], ["Se", 0.1757, 0.5199, 0.1246], ["W", 0.509, 0.3522, 0.0612], ["Se", 0.1767, 0.0202, 0.9963], ["Se", 0.1764, 0.0188, 0.1247], ["W", 0.6734, 0.6838, 0.0607], ["Se", 0.3424, 0.3522, 0.9976], ["Se", 0.3422, 0.3525, 0.125], ["W", 0.8427, 0.0221, 0.0602], ["Se", 0.5089, 0.6855, 0.9966], ["Se", 0.5094, 0.6874, 0.1246], ["W", 0.6761, 0.186, 0.0606], ["Se", 0.3426, 0.8528, 0.9964], ["Se", 0.3427, 0.8527, 0.1243], ["W", 0.8431, 0.5191, 0.0606], ["Se", 0.5096, 0.1865, 0.9968], ["Se", 0.5092, 0.1852, 0.1247], ["W", 0.0126, 0.8523, 0.0601], ["Se", 0.6751, 0.5185, 0.9974], ["Se", 0.6764, 0.5194, 0.1247], ["W", 0.0083, 0.3521, 0.0611], ["Se", 0.6763, 0.0199, 0.9962], ["Se", 0.6759, 0.0194, 0.1245], ["Nb", 0.4188, 0.517, 0.6505], ["N", 0.0122, 0.6507, 0.2861], ["O", 0.7409, 0.4719, 0.3932], ["O", 0.3645, 0.8953, 0.308], ["O", 0.3515, 0.3262, 0.6551], ["O", 0.8539, 0.4213, 0.3145], ["O", 0.8308, 0.0347, 0.5426], ["Nb", 0.7781, 0.2088, 0.3163], ["Nb", 0.4166, 0.2, 0.6607], ["O", 0.5044, 0.7382, 0.7529], ["Nb", 0.832, 0.6078, 0.4489], ["Nb", 0.2865, 0.3647, 0.8458], ["Nb", 0.0644, 0.5072, 0.2966], ["N", 0.9886, 0.291, 0.5467], ["O", 0.0246, 0.336, 0.3447], ["O", 0.7522, 0.908, 0.7885], ["N", 0.6764, 0.6235, 0.7868], ["O", 0.7768, 0.0865, 0.6355], ["N", 0.178, 0.602, 0.3523], ["Nb", 0.7645, 0.842, 0.4987], ["Sm", 0.1045, 0.9525, 0.4288], ["O", 0.5749, 0.7903, 0.5246], ["O", 0.7709, 0.8308, 0.2353], ["O", 0.5754, 0.3331, 0.6868], ["Sm", 0.5308, 0.9138, 0.8062], ["O", 0.7137, 0.179, 0.4866], ["O", 0.3364, 0.8209, 0.7297], ["O", 0.9056, 0.0188, 0.8982], ["Nb", 0.4335, 0.5591, 0.5312], ["N", 0.7382, 0.434, 0.4874], ["O", 0.1985, 0.1713, 0.4667], ["O", 0.4973, 0.7398, 0.2749], ["Nb", 0.2601, 0.6353, 0.4279], ["O", 0.8474, 0.3319, 0.7086], ["O", 0.1487, 0.3594, 0.8895], ["O", 0.6275, 0.8991, 0.8736], ["O", 0.6851, 0.7513, 0.343], ["O", 0.9182, 0.3021, 0.2549], ["Nb", 0.1117, 0.4665, 0.5765], ["Nb", 0.9668, 0.3215, 0.4117], ["O", 0.109, 0.5558, 0.7509], ["O", 0.71, 0.8393, 0.6664], ["N", 0.6001, 0.0117, 0.5664], ["Nb", 0.7795, 0.9265, 0.3736], ["N", 0.7826, 0.048, 0.325], ["N", 0.0645, 0.7343, 0.6878], ["Sm", 0.8581, 0.7206, 0.6345], ["Nb", 0.6788, 0.486, 0.7374], ["Nb", 0.781, 0.882, 0.8648], ["N", 0.488, 0.201, 0.4819], ["N", 0.8729, 0.8005, 0.7199], ["O", 0.7069, 0.9247, 0.4422], ["O", 0.0357, 0.7847, 0.5823], ["Nb", 0.6658, 0.8804, 0.6019], ["O", 0.9398, 0.4235, 0.8499], ["O", 0.4554, 0.0585, 0.8222], ["O", 0.7164, 0.579, 0.2864], ["O", 0.5986, 0.1453, 0.3014], ["O", 0.9919, 0.1987, 0.4482], ["N", 0.5745, 0.3542, 0.7891], ["O", 0.3309, 0.7192, 0.823], ["N", 0.7802, 0.2505, 0.3927], ["N", 0.3369, 0.107, 0.7266], ["O", 0.4428, 0.2022, 0.5837], ["O", 0.914, 0.8239, 0.833], ["O", 0.2906, 0.4629, 0.7876], ["O", 0.0131, 0.7354, 0.4745], ["N", 0.3409, 0.5622, 0.4713], ["Nb", 0.1444, 0.7949, 0.5311], ["O", 0.2655, 0.0136, 0.3723], ["O", 0.3194, 0.563, 0.6887], ["O", 0.9519, 0.9674, 0.3813], ["O", 0.9246, 0.7105, 0.3823], ["O", 0.3344, 0.8541, 0.5533], ["N", 0.7241, 0.6798, 0.4665], ["O", 0.9576, 0.9549, 0.4896], ["O", 0.7389, 0.4639, 0.881], ["N", 0.2868, 0.4844, 0.5824], ["Nb", 0.6462, 0.2833, 0.4329], ["O", 0.2881, 0.792, 0.4579], ["O", 0.2201, 0.5969, 0.2563], ["Nb", 0.4444, 0.9518, 0.6101], ["Nb", 0.9515, 0.7616, 0.7748], ["Nb", 0.6245, 0.3839, 0.55], ["O", 0.2212, 0.9772, 0.5067], ["Nb", 0.7199, 0.1617, 0.6882], ["Nb", 0.8457, 0.5798, 0.3285], ["Nb", 0.9795, 0.5416, 0.6987], ["O", 0.7085, 0.5375, 0.5845], ["O", 0.812, 0.5325, 0.6754], ["Nb", 0.7803, 0.1864, 0.5518], ["Nb", 0.0329, 0.1446, 0.5168], ["O", 0.1172, 0.6063, 0.5387], ["Sm", 0.5113, 0.9341, 0.4852], ["O", 0.1609, 0.1659, 0.5622], ["O", 0.5077, 0.5335, 0.2356], ["N", 0.4571, 0.4033, 0.5274], ["O", 0.6621, 0.0609, 0.7448], ["O", 0.5819, 0.5685, 0.6953], ["Nb", 0.4396, 0.0628, 0.3552], ["Nb", 0.2996, 0.6291, 0.7638], ["O", 0.2733, 0.1984, 0.8268], ["Nb", 0.6336, 0.6938, 0.273], ["Nb", 0.3469, 0.7272, 0.3129], ["Nb", 0.2292, 0.8893, 0.7125], ["Nb", 0.4136, 0.1766, 0.793], ["O", 0.4893, 0.8341, 0.6385], ["Nb", 0.637, 0.5375, 0.8545], ["O", 0.5356, 0.6498, 0.6012], ["O", 0.1433, 0.8822, 0.7769], ["Nb", 0.3386, 0.1943, 0.514], ["O", 0.2971, 0.9787, 0.6425], ["O", 0.5483, 0.1139, 0.6573], ["O", 0.0479, 0.4881, 0.64], ["O", 0.5151, 0.0246, 0.4089], ["O", 0.5209, 0.2485, 0.3776], ["Nb", 0.6867, 0.7715, 0.7389], ["O", 0.8717, 0.561, 0.7676], ["O", 0.7001, 0.6955, 0.894], ["O", 0.062, 0.4946, 0.4396], ["O", 0.4185, 0.7302, 0.3798], ["O", 0.7283, 0.2999, 0.5835], ["N", 0.4504, 0.4523, 0.8762], ["O", 0.7824, 0.8114, 0.5728], ["H", 0.8047, 0.8419, 0.2], ["H", 0.5286, 0.4616, 0.2339], ["H", 0.0862, 0.7493, 0.284], ["H", 0.9534, 0.2475, 0.241], ["H", 0.8081, 0.4432, 0.8682], ["H", 0.979, 0.459, 0.8166], ["H", 0.1625, 0.4162, 0.9192], ["H", 0.9894, 0.3826, 0.8637]]}, "structure_after_r2scan": {"lattice_angstrom": [[11.424, 0.0, 0.0], [-5.712, 9.894, 0.0], [0.0, 0.0, 26.008]], "sites_fractional": [["W", 0.1829, 0.6868, 0.0633], ["Se", 0.8502, 0.3531, 0.9992], ["Se", 0.8494, 0.3536, 0.1275], ["W", 0.3505, 0.0205, 0.0633], ["Se", 0.0165, 0.6854, 0.9982], ["Se", 0.0171, 0.6865, 0.1277], ["W", 0.1823, 0.1858, 0.0639], ["Se", 0.849, 0.852, 0.0002], ["Se", 0.8526, 0.8538, 0.1245], ["W", 0.3509, 0.5204, 0.0641], ["Se", 0.0168, 0.1868, 0.9992], ["Se", 0.0159, 0.1863, 0.1283], ["W", 0.5174, 0.8532, 0.0632], ["Se", 0.184, 0.5197, 0.0001], ["Se", 0.183, 0.5201, 0.1278], ["W", 0.5166, 0.3525, 0.0641], ["Se", 0.1845, 0.0212, 0.9987], ["Se", 0.1837, 0.019, 0.1276], ["W", 0.6805, 0.6841, 0.0635], ["Se", 0.3495, 0.3525, 0.0001], ["Se", 0.3494, 0.3526, 0.1282], ["W", 0.85, 0.0222, 0.063], ["Se", 0.516, 0.6858, 0.9988], ["Se", 0.5165, 0.6874, 0.1282], ["W", 0.6829, 0.1861, 0.0634], ["Se", 0.3505, 0.8536, 0.9991], ["Se", 0.3502, 0.8532, 0.1274], ["W", 0.8502, 0.5205, 0.0633], ["Se", 0.5171, 0.1872, 0.9991], ["Se", 0.5168, 0.1857, 0.128], ["W", 0.0198, 0.8528, 0.0626], ["Se", 0.6817, 0.5188, 0.9997], ["Se", 0.6837, 0.5197, 0.1281], ["W", 0.0165, 0.3525, 0.0638], ["Se", 0.6834, 0.0205, 0.9987], ["Se", 0.6832, 0.0199, 0.1278], ["Nb", 0.4205, 0.5172, 0.6502], ["N", 0.0204, 0.6519, 0.2835], ["O", 0.7441, 0.4766, 0.3903], ["O", 0.366, 0.9005, 0.3057], ["O", 0.3542, 0.3276, 0.6525], ["O", 0.8664, 0.4279, 0.3162], ["O", 0.8252, 0.0349, 0.5405], ["Nb", 0.7802, 0.21, 0.314], ["Nb", 0.4166, 0.1984, 0.659], ["O", 0.5033, 0.7386, 0.7519], ["Nb", 0.8297, 0.6053, 0.4475], ["Nb", 0.2845, 0.3656, 0.8464], ["Nb", 0.0697, 0.5058, 0.293], ["N", 0.9841, 0.2913, 0.5456], ["O", 0.0192, 0.3251, 0.3429], ["O", 0.7476, 0.9051, 0.7917], ["N", 0.6754, 0.6246, 0.788], ["O", 0.7779, 0.0857, 0.6339], ["N", 0.1805, 0.5903, 0.3509], ["Nb", 0.7623, 0.8425, 0.4971], ["Sm", 0.1024, 0.9441, 0.4249], ["O", 0.5748, 0.7889, 0.5252], ["O", 0.7589, 0.8298, 0.2353], ["O", 0.5737, 0.3302, 0.6861], ["Sm", 0.5338, 0.9167, 0.8093], ["O", 0.7057, 0.1745, 0.4839], ["O", 0.3339, 0.8194, 0.7253], ["O", 0.9023, 0.0193, 0.8998], ["Nb", 0.4322, 0.5635, 0.5318], ["N", 0.733, 0.4331, 0.4848], ["O", 0.1961, 0.1724, 0.4654], ["O", 0.4945, 0.7333, 0.279], ["Nb", 0.2499, 0.6385, 0.427], ["O", 0.8421, 0.3304, 0.7092], ["O", 0.1459, 0.3589, 0.8892], ["O", 0.6248, 0.8867, 0.8785], ["O", 0.6831, 0.7454, 0.3441], ["O", 0.9223, 0.3083, 0.2533], ["Nb", 0.1076, 0.4661, 0.5764], ["Nb", 0.9646, 0.3224, 0.4092], ["O", 0.1059, 0.5536, 0.7506], ["O", 0.7128, 0.8379, 0.6655], ["N", 0.5958, 0.0128, 0.5657], ["Nb", 0.7727, 0.9232, 0.3723], ["N", 0.7723, 0.044, 0.3235], ["N", 0.0592, 0.7306, 0.6862], ["Sm", 0.8556, 0.724, 0.6365], ["Nb", 0.6754, 0.4846, 0.7383], ["Nb", 0.7818, 0.878, 0.8678], ["N", 0.4824, 0.2052, 0.4781], ["N", 0.8747, 0.8078, 0.7236], ["O", 0.7032, 0.9247, 0.4408], ["O", 0.0394, 0.7919, 0.5829], ["Nb", 0.6712, 0.8843, 0.6017], ["O", 0.9254, 0.4115, 0.8504], ["O", 0.4491, 0.0604, 0.8214], ["O", 0.734, 0.5906, 0.2827], ["O", 0.6036, 0.1564, 0.2979], ["O", 0.9917, 0.2026, 0.4472], ["N", 0.5694, 0.3539, 0.7886], ["O", 0.3261, 0.7201, 0.821], ["N", 0.7777, 0.2513, 0.3906], ["N", 0.3324, 0.1049, 0.7244], ["O", 0.4418, 0.2039, 0.5812], ["O", 0.9185, 0.826, 0.8346], ["O", 0.2915, 0.466, 0.788], ["O", 0.0044, 0.7334, 0.477], ["N", 0.3414, 0.5822, 0.4723], ["Nb", 0.1414, 0.7939, 0.531], ["O", 0.2683, 0.029, 0.3658], ["O", 0.3199, 0.5631, 0.6883], ["O", 0.9458, 0.9683, 0.3793], ["O", 0.9382, 0.7148, 0.3818], ["O", 0.3312, 0.8467, 0.5522], ["N", 0.7255, 0.6842, 0.4627], ["O", 0.9553, 0.9571, 0.4881], ["O", 0.7231, 0.4468, 0.8836], ["N", 0.2853, 0.4899, 0.582], ["Nb", 0.6398, 0.2825, 0.4293], ["O", 0.2647, 0.7948, 0.4545], ["O", 0.2261, 0.6088, 0.2546], ["Nb", 0.4419, 0.9451, 0.609], ["Nb", 0.9519, 0.7607, 0.7765], ["Nb", 0.6182, 0.3837, 0.548], ["O", 0.222, 0.9799, 0.5079], ["Nb", 0.7184, 0.1608, 0.6863], ["Nb", 0.8568, 0.586, 0.3273], ["Nb", 0.9752, 0.5383, 0.6991], ["O", 0.7052, 0.5345, 0.5836], ["O", 0.806, 0.5283, 0.6767], ["Nb", 0.775, 0.1864, 0.5486], ["Nb", 0.0286, 0.1459, 0.5152], ["O", 0.1119, 0.6059, 0.5388], ["Sm", 0.5022, 0.9268, 0.481], ["O", 0.1577, 0.169, 0.5605], ["O", 0.501, 0.5205, 0.2427], ["N", 0.4564, 0.4085, 0.5257], ["O", 0.6627, 0.0563, 0.7415], ["O", 0.5817, 0.569, 0.6954], ["Nb", 0.4405, 0.0737, 0.3496], ["Nb", 0.2976, 0.6284, 0.7623], ["O", 0.2694, 0.198, 0.8263], ["Nb", 0.6317, 0.6876, 0.274], ["Nb", 0.348, 0.7328, 0.3126], ["Nb", 0.2258, 0.8873, 0.7101], ["Nb", 0.4058, 0.1756, 0.7918], ["O", 0.4912, 0.8282, 0.6361], ["Nb", 0.6342, 0.533, 0.8565], ["O", 0.539, 0.6446, 0.6001], ["O", 0.1439, 0.8811, 0.7753], ["Nb", 0.332, 0.1892, 0.5123], ["O", 0.2968, 0.9774, 0.6403], ["O", 0.5454, 0.11, 0.6558], ["O", 0.0419, 0.483, 0.6399], ["O", 0.5133, 0.0391, 0.4056], ["O", 0.5244, 0.2601, 0.3726], ["Nb", 0.6856, 0.7707, 0.7413], ["O", 0.87, 0.5595, 0.768], ["O", 0.7061, 0.6894, 0.8956], ["O", 0.0534, 0.4961, 0.4384], ["O", 0.4144, 0.7491, 0.3822], ["O", 0.7249, 0.299, 0.5812], ["N", 0.4482, 0.4551, 0.8771], ["O", 0.7837, 0.8142, 0.5708], ["H", 0.8043, 0.8403, 0.2021], ["H", 0.5234, 0.4501, 0.2387], ["H", 0.0921, 0.7498, 0.2765], ["H", 0.9513, 0.2555, 0.2336], ["H", 0.7933, 0.4276, 0.8706], ["H", 0.9685, 0.4534, 0.8183], ["H", 0.1617, 0.4103, 0.9208], ["H", 0.978, 0.3747, 0.8651]]}, "definitions": "The barrier for holes is the channel's valence edge less the insulator's, and that for electrons is the insulator's conduction edge less the channel's. By our own rule, the glass's valence edge passes over one filled level for every 20 anions, which in oxides usually puts it 0.2 to 0.7 eV under the highest, and with nitrogen can put it further. Its conduction edge passes over up to as many empty levels that are spread over fewer than ten atoms.", "run_times": ["r²SCAN and HSE06 on the channel in our DFT code, 2 runs (3 to 12 atoms): 24 to 45 s each on 16 vCPUs (AMD EPYC, Intel Xeon).", "melt, quench and vibrations of the glass with PET-MAD, 6 runs (102 atoms): 1,970 to 2,601 s each on 4 vCPUs (AMD EPYC).", "r²SCAN relaxation of the glass in our DFT code, 5 runs (102 atoms): 301 to 576 s each on 16 vCPUs (AMD EPYC).", "levels of the glass in our DFT code, once with HSE06 and twice with dielectric-dependent PBE0, 5 runs (102 atoms): 281 to 441 s each on 16 vCPUs (AMD EPYC, Intel Xeon).", "r²SCAN relaxation of the glass in our DFT code, with no result: 318 s on 16 vCPUs (AMD EPYC).", "melt and quench of the film with PET-MAD, 16 runs (132 atoms): 1,771 to 2,637 s each on 4 vCPUs (AMD EPYC).", "relaxation of the sheet on the film with PET-MAD and D3, 16 runs (168 atoms): 226 to 807 s each on 4 vCPUs (AMD EPYC, Intel Xeon).", "r²SCAN+rVV10 relaxation of the stack in our DFT code, 16 runs (168 atoms): 99 to 246 s each on 16 vCPUs (AMD EPYC, Intel Xeon)."]}